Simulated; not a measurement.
{"formula": "Y2Au3Zn4Ga", "space_group": "P-4m2", "property": "Bader charges", "method": {"name": "r²SCAN, with Bader's analysis of the density", "program": "our DFT code", "known_error": "In our tests on over 100 crystals, our DFT code's and VASP's mean charges of an element differed by 0.01 e in the median, and by about 0.3 e at most, in perchlorates, where our DFT code's match a calculation with all the electrons."}, "notes": ["Sites are numbered by element in the order of the structure's list, and are given only where an element's atoms differ by 0.05 e or more.", "A Bader charge is not an oxidation state: in a salt it's usually smaller, and in an alloy it also counts how the atoms share the space.", "Our own script averages the atoms' charges, and gives any maximum of the density on a bond between two like atoms of a non-metal or metalloid to those atoms.", "Electrons between the atoms, as in an electride, count as an atom's unless the density has a maximum there.", "The values leave out spin–orbit coupling."], "values": {"mean_charges_e": {"Y": 1.8, "Au": -1.31, "Zn": 0.09, "Ga": -0.03}, "charges_of_unlike_sites_e": {"Au1": -1.11, "Au2": -1.41, "Zn1": 0.3, "Zn2": 0.29, "Zn3": -0.12}, "mean_basin_volumes_Å3": {"Y": 16.3, "Au": 26.1, "Zn": 15.3, "Ga": 17.3}}, "structure": {"cell": {"a": 4.061, "c": 11.472}, "sites": [["Y", "2g", 0, 0.5, 0.2432], ["Au", "1a", 0, 0, 0], ["Au", "2g", 0, 0.5, 0.6451], ["Zn", "1c", 0.5, 0.5, 0.5], ["Zn", "1d", 0, 0, 0.5], ["Zn", "2g", 0, 0.5, 0.8635], ["Ga", "1b", 0.5, 0.5, 0]], "relaxed_in": "r²SCAN", "starting_structure": "a calculated one from the Alexandria database"}, "ground_state": {"method": "r²SCAN", "program": "our DFT code", "energy_above_hull_meV_per_atom": 53, "magnetic_order": "none"}, "run_times": {"this_property": ["Our DFT code, r²SCAN single point with Bader charges (10 atoms, 432 k-points): 43 s on 4 vCPUs (AMD EPYC)."]}}